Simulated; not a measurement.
{"formula": "Hf3Pd2Ga4", "space_group": "C2/m", "property": "orbital make-up of the electronic states", "method": {"name": "r²SCAN, with Löwdin's projections of the states", "program": "our DFT code", "known_error": "In our tests on 61 crystals, our DFT code and VASP agreed within 0.05 eV on a centre and 1 point on a share nine times in ten, but another choice of orbitals often changes a share by 10 to 60% of itself, and typically moves a centre by 0.1 eV, or by 0.3 for an early metal's d and 0.7 for a metal's p."}, "notes": ["Our DFT code projects the states on free atoms' orbitals, made orthogonal by Löwdin's method, and our own script averages over energy, so counts and shares are approximate.", "A shell's centre is the mean energy of the middle 80% of its filled states, over all its element's atoms, and its marks are the means around their 10% and 90% points. Its count includes its share of the bonds, so a formally empty shell has one too.", "Energies are from the Fermi level, and states are counted down to −12 eV, or −17 for Hf 5d, Ga 4s and Ga 4p. A shell may have gaps between its marks, so its centre is a mean and needn't be a level. Weight in a distant band can pull a mark far out, and the centre too.", "Densities of states are of both spins, and are converged to about 5%, except beside narrow peaks and in dips. Those at the Fermi level are averaged over about 0.1 eV, so beside a steep edge they take in its tail.", "The rest of the states lies in shells that aren't named, such as most elements' outer s, or in no orbital, as between the atoms. Most metals' empty p shells aren't projected on, so their neighbours' counts and shares take in part of that weight.", "These states are calculated without spin–orbit coupling, which would split Hf 5d."], "values": {"filled_shells": {"Hf 5d": {"electrons_per_atom": 3.0, "centre_eV": -2.5, "lower_mark_eV": -6.6, "upper_mark_eV": -0.3}, "Pd 4d": {"electrons_per_atom": 9.1, "centre_eV": -3.97, "lower_mark_eV": -5.3, "upper_mark_eV": -2.4}, "Ga 4s": {"electrons_per_atom": 1.0, "centre_eV": -7.2, "lower_mark_eV": -9.6, "upper_mark_eV": -2.5}, "Ga 4p": {"electrons_per_atom": 2.3, "centre_eV": -3.4, "lower_mark_eV": -7.4, "upper_mark_eV": -0.9}}, "states_at_the_fermi_level_per_eV_per_atom": 0.63, "mean_states_per_eV_per_atom_in_ranges_from_the_fermi_level": {"−1.5 to 0 eV": 0.52, "−0.3 to 0 eV": 0.48, "0 to 0.3 eV": 0.59, "0 to 1.5 eV": 0.43}, "shares_at_the_fermi_level_percent": {"Hf 5d": 59, "Ga 4p": 19, "Pd 4d": 15, "Ga 4s": 2, "the rest": 5}, "states_at_the_fermi_level_per_eV_per_atom_of_its_element": {"Hf 5d": 1.12, "Pd 4d": 0.42, "Ga 4s": 0.028, "Ga 4p": 0.27}}, "structure": {"cell": {"a": 9.691, "b": 4.388, "c": 8.251, "beta": 119.43}, "sites": [["Hf", "2a", 0, 0, 0], ["Hf", "4i", 0.3388, 0, 0.3257], ["Pd", "4i", 0.3885, 0, 0.7236], ["Ga", "4i", 0.0808, 0, 0.4121], ["Ga", "4i", 0.2969, 0, 0.9619]], "relaxed_in": "r²SCAN", "starting_structure": "a calculated one from the Alexandria database"}, "ground_state": {"method": "r²SCAN", "program": "our DFT code", "energy_above_hull_meV_per_atom": 44, "magnetic_order": "none"}, "notes_on_the_results": {"notes": ["Within 1.5 eV of the Fermi level the density of states, per eV and atom and averaged over about 0.1 eV, is highest (0.69) at the upper end of that range. Within 1.5 eV of the Fermi level it is lowest (0.27) at +0.60 eV."]}, "run_times": {"this_property": ["Our DFT code, r²SCAN single point with density of states (9 atoms, 9×9×9 k-mesh, 17×17×17 k-mesh for the density of states): 76 s on 16 vCPUs (AMD EPYC)."]}}